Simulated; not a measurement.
{"formula": "ScZrTi2Bi2", "space_group": "I4mm", "property": "electric field gradients and quadrupole couplings", "method": {"name": "r²SCAN", "program": "dft", "known_error": "In our tests on 74 crystals, none a known magnet or with a U, 83 quadrupole couplings lay typically 10% from the measured ones, but small ones can be far off, and in four salts with nearly degenerate d orbitals Fe's Mössbauer splittings were mostly 1.6 to 3 times too large."}, "notes": ["The gradients are for atoms at rest. Vzz is the tensor's principal value of largest size. A coupling is the size of eQVzz/h, for the isotope's tabulated quadrupole moment Q (Stone, IAEA, INDC(NDS)-0833, 2021, and for Bi arXiv:2503.19488). A site's number counts its element's sites in the structure's order. The gradients are calculated with harder PAW data than usual, which can change the gradients at elements other than Bi by about a tenth.", "Spin–orbit coupling is left out, which can move the gradients at and beside Bi. In our tests it moved some heavy elements' by next to nothing, and Bi's in Bi₂Se₃ by over half.", "The remaining notes are on the crystal's structure and ground state.", "r²SCAN can give a metal moments that are too large, or that the real one lacks, and can choose the wrong order."], "caution": "Some of these results are doubtful; see the notes after them.", "values": {"sites": {"Sc": {"Vzz_1e21_V_per_m2": -2.64, "asymmetry": 0.08, "isotope": "45Sc", "quadrupole_coupling_size_MHz": 14.0, "highest_NQR_line_MHz": 3.01}, "Zr": {"Vzz_1e21_V_per_m2": -7.07, "asymmetry": 0.06, "isotope": "91Zr", "quadrupole_coupling_size_MHz": 30.1, "highest_NQR_line_MHz": 9.02}, "Ti": {"Vzz_1e21_V_per_m2": -2.93, "asymmetry": 0.17, "isotope": "49Ti", "quadrupole_coupling_size_MHz": 17.5, "highest_NQR_line_MHz": 3.74}, "Bi1": {"Vzz_1e21_V_per_m2": 5.63, "asymmetry": 0.02, "Vzz_axis": "along c (towards a neighbouring Zr)", "isotope": "209Bi", "quadrupole_coupling_size_MHz": 57.4, "highest_NQR_line_MHz": 9.57}, "Bi2": {"Vzz_1e21_V_per_m2": 4.4, "asymmetry": 0.15, "Vzz_axis": "along c (towards a neighbouring Sc)", "isotope": "209Bi", "quadrupole_coupling_size_MHz": 44.9, "highest_NQR_line_MHz": 7.47}}}, "structure": {"cell": {"a": 4.122, "c": 15.632}, "sites": [["Sc", "2a", 0, 0, 0], ["Zr", "2a", 0, 0, 0.3449], ["Ti", "4b", 0, 0.5, 0.1744], ["Bi", "2a", 0, 0, 0.5386], ["Bi", "2a", 0, 0, 0.8089]], "relaxed_in": "r²SCAN", "starting_structure": "a calculated one from the Open Quantum Materials Database"}, "ground_state": {"method": "r²SCAN", "program": "dft", "energy_above_hull_meV_per_atom": 55, "magnetic_order": "antiferromagnetic"}, "notes_on_the_results": {"notes": ["By Löwdin's projections, Bi1's p orbital along the axis of Vzz holds 1.32 electrons, and the two across it 1.33 each on average; Bi2's p orbital along the axis of Vzz holds 1.31 electrons, and the two across it 1.26 each on average. These counts move charge from anions to cations, so they compare only between sites with like neighbours, and to about 0.03 electron. In our tests an imbalance of under 0.2 electron followed the gradient poorly.", "At Sc, Zr and Ti, a coarser mesh of k-points may change the gradient by up to a quarter, or by 0.04 × 10²¹ V/m² where it is small.", "The gradients are those of the magnetic state, whose order, uneven filling of the orbitals or slight distortion can give a site a gradient or an asymmetry that the structure's symmetry forbids. Where it makes a site's atoms differ, the largest is given. Vzz runs from +5.40 to +5.63 at Bi1, from −2.64 to −2.39 at Sc and from −7.07 to −6.45 at Zr. An NQR line leaves out the hyperfine field of that order, which would split it.", "The remaining notes are on the crystal's structure and ground state.", "In its magnetic order, a distortion shifts atoms by up to 0.03 Å, which is averaged out in the structure that is given."]}, "run_times": {"this_property": ["r²SCAN single point with electric field gradients, 2 runs (24 atoms, spin-polarised, 800 eV cutoff): 18 min (288 k-points) and 32 min (400 k-points) on 16 vCPUs (AMD EPYC).", "r²SCAN single point (24 atoms, 288 k-points, spin-polarised): 4.9 min on 16 vCPUs (AMD EPYC).", "Together these used 15 vCPU-hours."]}}